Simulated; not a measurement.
{"formula": "Ba8RhP3Cl4", "space_group": "R-3m", "property": "band gap", "method": {"name": "HSE06, without phonons or spin–orbit coupling, but for the values that name the coupling", "program": "dft", "known_error": "In our tests on 13 compounds of Ru, Rh or Os without moments, to which it gave under 2.3 eV, HSE06's gap was always wider than the measured one, by 0.35 eV on average."}, "notes": ["Whether the gap is direct is left open, since the calculated cell is nearly 4 copies of a smaller one, whose bands it folds together."], "structure": {"cell": {"a": 9.178, "c": 22.48}, "sites": [["Ba", "6c", 0, 0, 0.2574], ["Ba", "18h", 0.1637, 0.8363, 0.0738], ["Rh", "3a", 0, 0, 0], ["P", "9e", 0.5, 0, 0], ["Cl", "3b", 0, 0, 0.5], ["Cl", "9d", 0.5, 0, 0.5]], "relaxed_in": "r²SCAN+rVV10", "starting_structure": "a calculated one from the Alexandria database"}, "values": {"band_gap_eV": 1.86, "gap_type": null, "least_direct_gap_eV": null, "band_gap_with_spin_orbit_eV": 1.84}, "ground_state": {"method": "r²SCAN+rVV10", "program": "dft", "energy_above_hull_meV_per_atom": 0, "band_gap_eV": 1.6, "magnetic_order": "none"}, "notes_on_the_results": {"notes": ["The gap with spin–orbit coupling is HSE06's, less the 0.02 eV that the coupling takes from the gap in r²SCAN on this structure."]}, "run_times": {"this_property": ["HSE06 single point with band energies (16 atoms, 16 k-points, bands at 2 k-points): 29 s on 16 vCPUs (Intel Xeon).", "r²SCAN single point, 2 runs (16 atoms): 15 s (16 k-points) and 25 s (4×4×4 k-mesh) on 4 vCPUs (Intel Xeon).", "r²SCAN single point with band energies (16 atoms, 16 k-points, bands at 30 k-points): 7 s on 16 vCPUs (Intel Xeon).", "r²SCAN single point with band energies (16 atoms, 16 k-points, bands at 20 k-points): 34 s on 4 vCPUs (Intel Xeon).", "r²SCAN+SOC single point with band energies (16 atoms, 16 k-points, with a search for the band edges over many further k-points): 22 s on 16 vCPUs (Intel Xeon).", "Together these used 20 vCPU-minutes.", "Of these, the runs added for a study of the band edges with spin–orbit coupling (methods run: r²SCAN, r²SCAN+SOC) used 13 vCPU-minutes.", "A calculation may also rest on runs that weren't added for it."]}}